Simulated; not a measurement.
{"formula": "HfTi2S", "space_group": "Cmcm", "property": "electric field gradients and quadrupole couplings", "method": {"name": "r²SCAN", "program": "dft", "known_error": "In our tests on 74 crystals, 83 quadrupole couplings of various elements lay typically 10% from the measured ones, and within 25% four times in five, though small ones can be far off."}, "notes": ["The gradients are for atoms at rest. Vzz is the tensor's principal value of largest size. A coupling is the size of eQVzz/h, for the isotope's tabulated quadrupole moment Q (Stone, IAEA, INDC(NDS)-0833, 2021).", "Spin–orbit coupling is left out, which can move the gradients at and beside Hf. In our tests it moved some heavy elements' by next to nothing, and Bi's in Bi₂Se₃ by over half."], "caution": "Some of these results are doubtful; see the notes after them.", "values": {"sites": {"Hf": {"Vzz_1e21_V_per_m2": 23.3, "asymmetry": 0.04, "isotope": "177Hf", "quadrupole_coupling_size_MHz": 1900, "highest_NQR_line_MHz": 407}, "Ti": {"Vzz_1e21_V_per_m2": -2.43, "asymmetry": 0.24, "Vzz_axis": "at 77° to its shortest bond (to S)", "isotope": "49Ti", "quadrupole_coupling_size_MHz": 14.5, "highest_NQR_line_MHz": 3.09}, "S": {"Vzz_1e21_V_per_m2": 1.57, "asymmetry": 0.59, "isotope": "33S", "quadrupole_coupling_size_MHz": 2.64, "highest_NQR_line_MHz": 1.39}}}, "structure": {"cell": {"a": 3.453, "b": 9.607, "c": 7.759}, "sites": [["Hf", "4c", 0, 0.0511, 0.25], ["Ti", "8f", 0, 0.356, 0.0469], ["S", "4c", 0, 0.7654, 0.25]], "relaxed_in": "r²SCAN", "starting_structure": "a calculated one from the Alexandria database"}, "ground_state": {"method": "r²SCAN", "program": "dft", "energy_above_hull_meV_per_atom": 0, "magnetic_order": "none"}, "notes_on_the_results": {"notes": ["At Hf and S, a coarser mesh of k-points may change the gradient by up to a quarter, or by 0.04 × 10²¹ V/m² where it is small."]}, "run_times": {"this_property": ["r²SCAN single point with electric field gradients, 2 runs (8 atoms): 13 s (1,512 k-points) and 24 s (3,456 k-points) on 16 vCPUs (AMD EPYC)."]}}